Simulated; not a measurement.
{"formula": "SrGa2Al6", "space_group": "P4/mmm", "property": "orbital make-up of the electronic states", "method": {"name": "r²SCAN, with Löwdin's projections of the states", "program": "our DFT code", "known_error": "In our tests on 61 crystals, our DFT code and VASP agreed within 0.05 eV on a centre and 1 point on a share nine times in ten, but another choice of orbitals often changes a share by 10 to 60% of itself, and typically moves a centre by 0.1 eV, or by 0.3 for an early metal's d and 0.7 for a metal's p."}, "notes": ["Our DFT code projects the states on free atoms' orbitals, made orthogonal by Löwdin's method, and our own script averages over energy, so counts and shares are approximate.", "A shell's centre is the mean energy of the middle 80% of its filled states, over all its element's atoms, and its marks are the means around their 10% and 90% points. Its count includes its share of the bonds, so a formally empty shell has one too.", "Energies are from the Fermi level, and states are counted down to −17 eV. A shell may have gaps between its marks, so its centre is a mean and needn't be a level. Weight in a distant band can pull a mark far out, and the centre too.", "Densities of states are of both spins, and are converged to about 5%, except beside narrow peaks and in dips. Those at the Fermi level are averaged over about 0.1 eV, so beside a steep edge they take in its tail.", "The rest of the states lies in shells that aren't named, such as most elements' outer s, or in no orbital, as between the atoms. Most metals' empty p shells aren't projected on, so their neighbours' counts and shares take in part of that weight.", "The empty d shell of Sr is projected on for the shares, and not for the counts.", "The d shell of Sr is wide enough to take in part of the neighbours' states, so its weight at the Fermi level can be too high."], "values": {"filled_shells": {"Ga 4s": {"electrons_per_atom": 1.2, "centre_eV": -6.61, "lower_mark_eV": -9.5, "upper_mark_eV": -2.1}, "Ga 4p": {"electrons_per_atom": 2.5, "centre_eV": -3.03, "lower_mark_eV": -7.0, "upper_mark_eV": -0.6}, "Al 3p": {"electrons_per_atom": 2.1, "centre_eV": -4.23, "lower_mark_eV": -8.8, "upper_mark_eV": -0.8}}, "states_at_the_fermi_level_per_eV_per_atom": 0.37, "mean_states_per_eV_per_atom_in_ranges_from_the_fermi_level": {"−1.5 to 0 eV": 0.37, "−0.3 to 0 eV": 0.37, "0 to 0.3 eV": 0.43, "0 to 1.5 eV": 0.39}, "shares_at_the_fermi_level_percent": {"Al 3p": 43, "Ga 4p": 20, "Sr 4d": 12, "Ga 4s": 2, "the rest": 23}, "states_at_the_fermi_level_per_eV_per_atom_of_its_element": {"Sr 4d": 0.39, "Ga 4s": 0.041, "Ga 4p": 0.32, "Al 3p": 0.23}}, "structure": {"cell": {"a": 4.166, "c": 9.733}, "sites": [["Sr", "1a", 0, 0, 0], ["Ga", "2h", 0.5, 0.5, 0.1348], ["Al", "1b", 0, 0, 0.5], ["Al", "1d", 0.5, 0.5, 0.5], ["Al", "4i", 0, 0.5, 0.3015]], "relaxed_in": "r²SCAN", "starting_structure": "a calculated one from the Alexandria database"}, "ground_state": {"method": "r²SCAN", "program": "our DFT code", "energy_above_hull_meV_per_atom": 73, "magnetic_order": "none"}, "notes_on_the_results": {"notes": ["Within 1.5 eV of the Fermi level the density of states, per eV and atom and averaged over about 0.1 eV, is highest (0.44) at −0.70 eV. Within 1.5 eV of the Fermi level it is lowest (0.28) at the lower end of that range."]}, "run_times": {"this_property": ["Our DFT code, r²SCAN single point with density of states, 2 runs (9 atoms, 324 k-points, 1,792-point k-mesh for the density of states): 8 to 9 s each on 16 vCPUs (AMD EPYC).", "Of these, the runs added for the analysis of the shells (methods run: r²SCAN) used 2.1 vCPU-minutes.", "Of these, the runs added for the analysis of the Fermi level (methods run: r²SCAN) used 2.4 vCPU-minutes.", "A calculation may also rest on runs that weren't added for it."]}}